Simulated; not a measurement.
{"formula": "Sr2Eu(BO3)2", "space_group": "C2/m", "property": "magnetic ordering temperature, exchange couplings and magnons", "method": {"name": "r²SCAN+U (U = 5.4 eV on Eu) linear response, with a classical Monte Carlo", "program": "The DFT code and UppASD 6.0.2"}, "notes": ["These values belong to the calculated collinear order, which may well not be the real one, and another order would have others.", "The spins are turned slightly, with all the electrons free to relax, and the energy is mapped on E = −Σ J e·e over pairs of unit vectors, so a positive J favours parallel spins.", "The model leaves out anisotropy, which can hold a collinear order against a small gain.", "The Curie–Weiss temperature is much rougher than an ordering temperature, and can have the wrong sign where couplings compete.", "A coupling's neighbours are the number of such pairs that an atom of its first site has, on average.", "The remaining notes are on the crystal's structure and ground state.", "r²SCAN can make the volume of a compound of divalent Eu 5% too small.", "r²SCAN can choose the wrong magnetic order in a metal."], "caution": "Some of these results are doubtful; see the notes after them.", "structure": {"cell": {"a": 9.384, "b": 5.296, "c": 6.699, "beta": 118.72}, "sites": [["Sr", "4i", 0.2014, 0, 0.678], ["Eu", "2a", 0, 0, 0], ["B", "4i", 0.4598, 0, 0.2613], ["O", "4i", 0.2929, 0, 0.1478], ["O", "8j", 0.0468, 0.2754, 0.316]], "relaxed_in": "r²SCAN", "starting_structure": "a calculated one from the Open Quantum Materials Database"}, "values": {"curie_temperature_K": null, "mean_field_temperature_K": null, "curie_weiss_temperature_K": -1.1, "model_keeps_the_order": false, "magnon_bandwidth_meV": null, "mean_spins_with_what_they_induce_μB": {"Eu": 7.0}, "chief_couplings": [{"pair": "Eu–Eu", "distance_Å": 5.3, "neighbours": 2, "J_meV": -0.2}, {"pair": "Eu–Eu", "distance_Å": 5.39, "neighbours": 4, "J_meV": 0.01}, {"pair": "Eu–Eu", "distance_Å": 6.7, "neighbours": 2, "J_meV": 0.02}]}, "ground_state": {"method": "r²SCAN", "program": "dft", "energy_above_hull_meV_per_atom": 52, "magnetic_order": "ferromagnetic", "kind_of_order_is_decided_in_this_method": false}, "notes_on_the_results": {"notes": ["Europium's couplings are weak, so they can be sensitive to the PAW data, to the U, and to the orbitals on which that acts, which here are orthogonalised pseudo-atomic ones.", "In this calculation it is an insulator.", "All of one atom's couplings add up to: Eu −0.30 meV. The model fades them out between 7 and 14 Å, and each sum is of the faded ones, though the chief couplings are given whole.", "Cooled in UppASD, the model ends in a spiral or canted state, 0.36 meV per spin below this order. In that state the Eu–Eu pairs at 5.30 Å that are parallel in this order have a mean cosine of −0.99, and the Eu–Eu pairs at 5.39 Å that are parallel in this order have a mean cosine of +0.06.", "In a classical Monte Carlo (UppASD) the cooled state orders at 0.45 K, against 1.7 K in mean field. Since that state isn't the collinear order that was calculated, neither of its temperatures is given as a value. Couplings from small turns may not hold so far from the calculated order, so they suggest only that turning some spins would lower it. In one direction its order has next to no stiffness, since its layers or chains are hardly coupled or since couplings cancel, and a lone layer or chain of such spins never quite orders. So the Monte Carlo's figure is only an estimate: the temperature at which the order spreads across the finite sample that was simulated, or across one of its layers. Whether and where the real crystal orders would depend on its anisotropy and on quantum fluctuations, which are left out.", "The response is on a k-mesh of 144 points, with a smearing of 0.05 eV.", "The remaining notes are on the crystal's structure and ground state.", "The magnetic order is undecided, since the lowest states are too close to rank with confidence.", "r²SCAN puts europium's filled 4f states too high, which often closes a gap, and then makes its magnetic order unreliable. In that functional the crystal's electrons nearly fill whole bands, so the real one may well be a semiconductor."]}, "run_times": {"this_property": ["r²SCAN+U single point (11 atoms, 100 k-points, spin-polarised, light settings): 18 s on 4 vCPUs (Intel Xeon).", "r²SCAN+U single point with exchange couplings (11 atoms, 144 k-points, spin-polarised): 7.2 min on 4 vCPUs (Intel Xeon).", "UppASD, classical Heisenberg Monte Carlo temperature scan with the model's ground state (1 spin and 36 couplings per cell, supercells of some thousands of spins): 34 min on 2 vCPUs (AMD EPYC).", "Together these used 98 vCPU-minutes."]}}